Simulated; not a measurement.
{"formula": "SrMnC", "space_group": "P4/nmm", "property": "one free layer's structure and bands, and the energy to peel it off the crystal", "method": {"name": "r²SCAN+rVV10", "program": "dft", "known_error": "Layers with moments or a Hubbard U are all but untested against measurement, and in our tests of r²SCAN+rVV10 on others its exfoliation energies lay within the wide scatter of measurements for three crystals and 35% under the one measurement for a fourth, and of gapless layers only graphene has been compared, whose work function it put 0.3 eV too low."}, "notes": ["The layer's values leave out spin–orbit coupling.", "The free layer keeps the order of spins that it has within the crystal, though the crystal as a whole is antiferromagnetic, and no other was tried.", "r²SCAN can give a metal moments that the real one lacks, so the layer's may be false, and so may the bands that it has with them.", "The layer was relaxed with about 14 Å of vacuum between its images, keeping its symmetry, and wasn't tested for distortions or unstable vibrations. Its cell is converged to about 0.3% by its stress, with any steps made between relaxations in fixed cells.", "The space group and the ground state are the bulk crystal's, as are the sizes of the errors in the later notes, though their warnings about the method hold for the layer too.", "The remaining notes are on the crystal's structure and ground state.", "r²SCAN+rVV10 can give a metal moments that are too large, or that the real one lacks, and can choose the wrong order."], "caution": "Some of these results are doubtful; see the notes after them.", "structure": {"free_layer": {"layer_group_in_its_standard_setting": "p4/nmm", "cell": {"a": 3.463, "b": 3.463, "gamma": 90.0}, "columns": ["element", "x", "y", "height_Å", "moment_within_its_sphere_μB"], "atoms": [["Sr", 0.0, 0.0, -2.657, -0.08], ["Sr", 0.5, 0.5, 2.657, -0.08], ["Mn", 0.0, 0.5, 0.0, 1.86], ["Mn", 0.5, 0.0, 0.0, 1.86], ["C", 0.5, 0.5, -1.028, -0.15], ["C", 0.0, 0.0, 1.028, -0.15]], "relaxed_in": "r²SCAN+rVV10"}, "bulk_crystal": {"origin_choice": 2, "cell": {"a": 3.482, "c": 9.015}, "sites": [["Sr", "2c", 0.25, 0.25, 0.2975], ["Mn", "2a", 0.75, 0.25, 0], ["C", "2c", 0.25, 0.25, 0.8884]], "relaxed_in": "r²SCAN+rVV10", "starting_structure": "a calculated one from the Alexandria database"}}, "values": {"exfoliation_energy_meV_per_Å2": 85.1, "exfoliation_energy_meV_per_atom": 172, "layer_band_gap_eV": 0.0, "layer_states_at_fermi_level_per_eV_per_atom": 0.33, "layer_work_function_eV": 3.34, "layer_magnetic_order": "ferromagnetic", "layer_net_moment_μB_per_formula_unit": 1.37, "layer_thickness_between_outermost_nuclei_Å": 5.31, "layer_strain_when_freed_percent": -0.6, "layer_spacing_in_the_crystal_Å": 9.01, "shortest_contact_between_layers_Å": 4.4}, "ground_state": {"method": "r²SCAN+rVV10", "program": "dft", "energy_above_hull_meV_per_atom": 47, "magnetic_order": "antiferromagnetic"}, "notes_on_the_results": {"notes": ["The shortest contact between the crystal's layers is Sr–Sr, which may be partly a chemical bond, unlike those in the van der Waals crystals of our tests."]}, "run_times": {"this_property": ["r²SCAN+rVV10 single point, 2 runs (12 atoms, 1,024 k-points, spin-polarised): 21 to 89 s each on 16 vCPUs (AMD EPYC).", "r²SCAN+rVV10 single point, 2 runs (6 atoms, 256 k-points, spin-polarised, cell with vacuum): 28 s each on 4 vCPUs (AMD EPYC).", "r²SCAN+rVV10 relaxation in a fixed cell, 3 runs (6 atoms, 256 k-points, spin-polarised, cell with vacuum, 4 steps): 9 to 15 s each on 16 vCPUs (AMD EPYC), summing to 38 s.", "r²SCAN+rVV10 single point with band energies (6 atoms, 256 k-points, bands at 120 k-points, spin-polarised, cell with vacuum): 18 s on 16 vCPUs (AMD EPYC).", "Together these used 48 vCPU-minutes."]}}